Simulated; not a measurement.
{"formula": "FeAl3", "space_group": "Cmcm", "property": "magnetocrystalline anisotropy and orbital moments", "method": {"name": "r²SCAN with spin–orbit coupling, in the projected form, by second variation, summed by tetrahedra, without the spins' canting", "program": "dft", "known_error": "On 20 ferromagnetic metals in our tests, given their measured structures and orders, it had the measured easy direction for 16 and the anisotropy constant within a factor of two for 10, but another order can reverse its sign. r²SCAN has no unique form for spins that can tilt. On 60 random magnets with small cells, in the DFT code but with smearing, older PAW data and coarser k-meshes, the spin–orbit part in its multicollinear form, which we trust less, differed from the projected form's by a median of 21%, and had the other sign for 6."}, "notes": ["In the calculated order, spins are opposed in all of the Fe–Fe pairs at 4.10 Å and in none at 4.13 Å. The real crystal's pattern can be another.", "The anisotropy is for 0 K, and includes the dipolar energy. We haven't tested the orbital moments against measurements.", "The remaining notes are on the crystal's structure and ground state.", "The crystal's structure is within 0.1 Å of space group P6_3/mmc.", "r²SCAN puts the magnetic metals Cr, Fe and Co too low in energy beside many of their compounds, so one that has been made can seem unstable, most of all where that element is among its competing phases.", "r²SCAN can give a metal moments that are too large, or that the real one lacks, and can choose the wrong order."], "caution": "The crystal's structure or ground state is in some doubt; see the notes after the results.", "structure": {"cell": {"a": 4.135, "b": 7.071, "c": 7.699}, "sites": [["Fe", "4c", 0, 0.1645, 0.25], ["Al", "4c", 0, 0.4995, 0.25], ["Al", "8f", 0, 0.1669, 0.5771]], "relaxed_in": "r²SCAN", "starting_structure": "a calculated one from the Alexandria database"}, "values": {"anisotropy_constant_MJ_per_m3": 0.12, "anisotropy_energy_meV_per_magnetic_atom": 0.041, "easy_axis": "c", "hard_axis": "b", "direction_is_clear_of_the_k_point_error": true, "orbital_moments_μB": {"spins along c": {"Fe": 0.039}, "spins along a": {"Fe": 0.023}}}, "ground_state": {"method": "r²SCAN", "program": "dft", "energy_above_hull_meV_per_atom": 28, "magnetic_order": "antiferromagnetic"}, "notes_on_the_results": {"notes": ["Spin–orbit coupling is added to the collinear state by second variation. In r²SCAN the spin moments within atomic spheres are Fe ±0.98 μB.", "The easiest direction is c. Spins along a cost 0.041 meV per magnetic atom more, and along b, the hardest, 0.043. The barrier between the first two is K = 0.118 MJ/m³, to within about 0.007 from the k-points and how they are summed.", "In meV per magnetic atom, the energy along a less that along c is made of +0.042 from spin–orbit coupling in second variation with smearing, +0.000 from removing the smearing and +0.000 from the dipolar fields between the atoms (without a sample's shape). Half the change in each element's spin–orbit energy is Fe +0.038, Al +0.003. That splits what two elements cause together equally between them, and would add up to the first part if second order were exact.", "Orbital moments are means over a site's atoms, projected on orthogonalised (Löwdin) atomic orbitals, in second variation, and positive where parallel to the atom's spin.", "The dipolar part is summed over the spin density of the run without spin–orbit coupling. It leaves out each atom's field on itself, taking an atom to be all the points that lie nearest to it.", "In its projected form, r²SCAN sees the spin density only along the direction that is being tested, so a tilt of the spins away from that direction has no exchange field. Symmetry lets the spins cant when they lie along some of these directions. The projected form leaves out the energy of that canting, which can exceed the whole anisotropy, and reverse its sign.", "The finest k-mesh has 2,000 points. The directions' energies are summed on it by tetrahedra, which have no smearing but converge more slowly with the k-mesh. The density, the spin and orbital moments and the elements' shares have a Gaussian smearing of 0.1 eV. The PAW data and the cutoff, of 561 eV, are the defaults of the DFT code.", "The remaining notes are on the crystal's structure and ground state.", "The crystal's relaxation moved far from the starting structure.", "The crystal's relaxation began in space group Pnma with 16 atoms in the primitive cell, and ended within 0.03 Å of the higher symmetry of space group Cmcm.", "Another structure of this formula, one built by analogy with a form of FeGa₃, in space group P4_2/mnm, lies 9 meV per atom below the crystal."]}, "run_times": {"this_property": ["r²SCAN single point (16 atoms, 250 k-points, spin-polarised): 36 s on 8 vCPUs (Intel Xeon).", "NumPy and SciPy, dipolar sum over the spin density: 7 s on 8 vCPUs (Intel Xeon).", "r²SCAN single point with force-theorem magnetic anisotropy, continued from the converged state (16 atoms, 250 k-points, 2,000-point k-mesh for the non-self-consistent bands, spin-polarised): 5.3 min on 8 vCPUs (Intel Xeon).", "Together these used 48 vCPU-minutes."]}}